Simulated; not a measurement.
{"material": "amorphous SiO₂/largely crystalline HfO₂ with an oxide layer of 75% Sn and 25% Ce", "family": "dipole layers between amorphous silica and largely crystalline hafnia", "design": {"dopant": "Sn", "codopant": "Ce", "share": 25}, "added_cations_1e14_per_cm2": {"Ce": 1.81, "Sn": 5.44}, "method": "Learned potentials made this structure. NEP89 quenched the two films, and PET-MAD relaxed them, and then, with every mass set to 25 u, melted the middle of the stack at 5000 K, held it at 3200 K for 4.5 ps, cooled it to 1400 K in 9 ps and then to 100 K, and relaxed it. r²SCAN at 500 eV (PAW, Γ point, dipole correction) then relaxed it for up to 12 steps, towards 0.12 eV/Å. Atoms tagged 0 stayed where the potentials put them, and those tagged 2 moved as one body. The undoped stacks' and crystalline oxides' values were calculated beforehand in the DFT code, with the same PAW files. A threshold shift is the vacuum step of a blank, which is the same stack with a layer of HfO₂, less this stack's.", "check_against_measurements": "This method missed its check: for six elements, differences between mean shifts were 0.32 V off, where 0.25 was allowed and predicting no change gives 0.44. That supports a large change's direction, and not its size. The other quantities are unchecked. No measured shift was compared for Ce. No measured shift was compared for Sn.", "limits": "There is no silicon channel, gate metal or fixed charge, and the layer was put at the interface by hand. The potentials have no explicit long-range electrostatics. PET-MAD's energies favour large dipoles more than r²SCAN's do, so it probably exaggerates differences between layers. The slab's free faces can set its gap. The melt's height is fixed by an assumed volume for each oxide, which the added thickness mostly repeats.", "note": "This is one small glass. Its step scatters from glass to glass by 0.6 to 1.2 V, depending on the layer, so only the mean of many is a prediction. A state's shares are as the DFT code divides it among the atoms, and another division would give other shares.", "zero_of_the_shifts": "The blank only adds HfO₂ to HfO₂, which should shift nothing, yet its vacuum step lies 0.26 ± 0.05 V from that of the stack with no layer, for an unknown cause. So the zero of these shifts is unsure by about that much, and those from the blank were mostly more negative than the measured ones. This layer's mean shift is negative from the blank and positive from the stack with no layer, so the calculation doesn't show which way it moves a threshold.", "threshold_shift_of_all_cells_V": {"mean": -0.17, "standard_error": 0.061, "cells": 120, "mean_from_the_stack_with_no_layer": 0.108}, "r2SCAN": {"vacuum_step_hafnia_less_silica_eV": -1.455, "slab_gap_eV": 1.603, "highest_filled_state_shares": {"Si": 0.02, "O": 0.96, "Hf": 0.0, "Sn": 0.01, "Ce": 0.0}, "lowest_empty_state_shares": {"Si": 0.0, "O": 0.04, "Hf": 0.0, "Sn": 0.0, "Ce": 0.96}, "threshold_shift_V": 0.604, "largest_force_left_eV_per_angstrom": 0.12, "dopants": {"Ce": {"effective_coordination_number": 4.64, "oxygen_bond_angstrom": 2.195, "share_of_its_oxygens_on_Si": 0.3, "share_of_its_oxygens_on_Hf": 0.7}, "Sn": {"effective_coordination_number": 5.21, "oxygen_bond_angstrom": 2.048, "share_of_its_oxygens_on_Si": 0.36, "share_of_its_oxygens_on_Hf": 0.55}}, "Si_O_Si_bridges": 42, "oxygens_on_one_Si": 13, "O_O_bonds": 0}, "structure_from_the_learned_potentials": {"cell_angstrom": [10.5, 10.5, 29.0], "elements": "Si O Si O O O O O O Si O O O O Si Si O Si O Si O O O O Si O Si Si O O Si O O Si Si Si O O O Si O Si O O O Si Si Si Si O O O O O O O O O O O Si Si O O Si O O Si O O O O O O O Hf Hf O O Hf O O O Hf O O Hf O Hf O O Hf O Hf O O Hf Hf O O Hf O O Hf O O O O Hf Hf Hf O O O O O Hf O Hf O O O O O O O O Hf Hf O O O Hf Hf Hf O O O O O O Hf Hf O Sn O Sn O Sn O O Sn O O O Ce O O O O O O Sn O Ce O Sn O", "tags": "000101000011010100011110011110011111011001010010000110010001110111100011112121111121212121212111112212112121222211122122222112111221221212221222111111111111111111111111", "positions_angstrom": [[9.522, 5.212, 6.236], [1.116, 10.161, 7.447], [8.882, 2.516, 6.229], [1.779, 0.127, 13.531], [2.77, 6.05, 5.404], [10.21, 4.287, 14.121], [8.828, 3.955, 5.452], [6.67, 3.954, 8.802], [2.35, 8.626, 5.522], [1.227, 9.735, 5.857], [4.532, 4.422, 16.713], [2.27, 4.322, 13.485], [7.623, 1.512, 5.962], [1.515, 8.266, 9.423], [9.323, 7.994, 6.176], [3.256, 4.488, 8.992], [2.025, 3.406, 5.141], [4.542, 7.228, 8.687], [2.175, 1.933, 7.192], [0.235, 0.77, 14.33], [8.589, 1.152, 10.609], [0.771, 1.92, 9.33], [0.58, 3.392, 11.668], [5.944, 7.46, 7.868], [6.15, 8.318, 6.488], [4.247, 8.463, 9.737], [10.085, 7.174, 11.881], [10.394, 8.168, 9.193], [2.774, 0.15, 9.276], [8.635, 5.38, 7.604], [1.447, 2.0, 5.735], [9.55, 1.821, 15.077], [5.823, 1.825, 10.669], [2.754, 9.154, 9.927], [0.755, 4.468, 12.905], [0.473, 3.418, 10.044], [1.71, 0.561, 5.014], [4.192, 3.217, 9.312], [8.664, 7.188, 12.611], [3.375, 7.465, 5.972], [9.518, 6.581, 5.394], [8.647, 1.444, 12.232], [7.717, 8.217, 6.068], [4.179, 5.81, 9.384], [3.365, 7.484, 7.597], [2.111, 4.739, 6.117], [1.757, 9.154, 12.781], [8.258, 4.146, 8.579], [6.875, 0.624, 7.128], [3.033, 4.495, 7.413], [9.944, 7.774, 7.682], [10.088, 0.982, 12.812], [3.22, 6.504, 18.275], [5.924, 9.937, 6.58], [8.842, 2.826, 7.827], [9.774, 9.589, 9.634], [4.935, 7.755, 5.517], [0.576, 4.932, 6.616], [10.242, 9.147, 5.488], [9.857, 7.084, 10.262], [8.352, 10.349, 9.623], [5.704, 2.641, 9.274], [5.98, 1.523, 8.121], [7.064, 9.596, 10.278], [2.65, 7.819, 15.412], [9.478, 4.09, 9.742], [0.559, 5.965, 12.295], [1.67, 0.915, 8.344], [10.326, 1.927, 5.857], [8.086, 10.448, 7.974], [1.772, 4.373, 9.63], [2.799, 9.366, 11.534], [6.669, 6.16, 18.37], [1.363, 6.207, 20.26], [1.426, 4.634, 23.982], [3.355, 0.592, 14.914], [8.431, 6.079, 22.451], [8.27, 10.01, 16.39], [8.408, 6.326, 20.264], [10.147, 7.759, 19.807], [4.556, 0.297, 13.339], [1.47, 1.53, 20.22], [6.674, 2.244, 21.976], [10.096, 2.294, 19.827], [1.419, 2.191, 23.919], [3.97, 1.715, 17.947], [3.174, 3.486, 23.558], [10.067, 6.333, 18.268], [6.676, 3.493, 23.562], [1.385, 1.445, 15.458], [4.929, 9.885, 23.978], [3.337, 2.349, 19.837], [10.173, 7.486, 21.961], [3.024, 7.644, 19.938], [8.402, 8.869, 20.057], [6.546, 8.732, 14.205], [8.359, 10.278, 18.461], [9.989, 8.49, 16.242], [6.679, 10.213, 22.165], [8.432, 9.891, 23.976], [6.666, 2.401, 19.811], [3.179, 4.957, 22.166], [4.943, 6.33, 20.342], [6.712, 7.622, 19.824], [10.175, 10.212, 22.154], [7.479, 0.45, 12.952], [3.174, 2.236, 21.97], [8.907, 4.02, 16.582], [4.929, 0.828, 22.456], [10.179, 8.74, 23.544], [1.426, 0.825, 22.443], [10.168, 2.24, 21.964], [6.694, 8.974, 18.249], [8.381, 3.602, 19.821], [6.944, 2.255, 15.245], [8.427, 2.198, 23.928], [4.929, 6.076, 22.455], [0.172, 3.77, 18.589], [3.18, 8.739, 23.548], [6.689, 7.492, 21.97], [3.182, 7.485, 21.966], [3.181, 10.209, 22.158], [4.923, 4.637, 23.986], [7.047, 5.162, 14.34], [1.445, 8.755, 19.858], [1.428, 7.443, 23.914], [4.946, 1.032, 20.303], [1.451, 5.383, 18.267], [8.392, 5.01, 18.373], [8.438, 7.448, 23.926], [6.678, 4.964, 22.172], [3.524, 6.463, 15.385], [8.427, 0.832, 22.45], [1.428, 6.071, 22.447], [4.838, 5.046, 18.691], [4.922, 2.194, 23.932], [6.474, 3.642, 18.076], [4.934, 7.444, 23.924], [8.428, 4.642, 23.983], [10.178, 4.958, 22.162], [5.033, 3.597, 20.129], [6.684, 8.741, 23.554], [10.174, 3.488, 23.554], [1.43, 9.885, 23.969], [7.062, 0.101, 14.941], [3.896, 2.558, 15.136], [5.441, 2.584, 16.564], [9.971, 9.04, 18.14], [0.052, 2.742, 16.608], [9.825, 1.373, 18.036], [4.688, 8.779, 19.77], [8.344, 3.626, 14.506], [0.381, 8.583, 12.186], [2.857, 4.11, 19.047], [5.297, 0.462, 15.974], [5.594, 10.402, 11.609], [8.709, 7.125, 15.8], [1.519, 4.249, 16.492], [8.428, 1.056, 20.264], [6.702, 1.084, 18.246], [3.279, 9.263, 15.976], [2.375, 8.118, 13.826], [3.105, 4.498, 15.255], [1.273, 7.522, 16.241], [4.917, 10.168, 18.18], [10.346, 9.76, 14.814], [7.567, 7.04, 14.23], [8.219, 2.934, 12.625]]}, "structure_after_r2SCAN": {"cell_angstrom": [10.5, 10.5, 29.0], "elements": "Si O Si O O O O O O Si O O O O Si Si O Si O Si O O O O Si O Si Si O O Si O O Si Si Si O O O Si O Si O O O Si Si Si Si O O O O O O O O O O O Si Si O O Si O O Si O O O O O O O Hf Hf O O Hf O O O Hf O O Hf O Hf O O Hf O Hf O O Hf Hf O O Hf O O Hf O O O O Hf Hf Hf O O O O O Hf O Hf O O O O O O O O Hf Hf O O O Hf Hf Hf O O O O O O Hf Hf O Sn O Sn O Sn O O Sn O O O Ce O O O O O O Sn O Ce O Sn O", "tags": "000101000011010100011110011110011111011001010010000110010001110111100011112121111121212121212111112212112121222211122122222112111221221212221222111111111111111111111111", "positions_angstrom": [[9.522, 5.212, 6.236], [1.116, 10.161, 7.447], [8.882, 2.516, 6.229], [1.742, 0.001, 13.431], [2.77, 6.05, 5.404], [10.198, 4.091, 14.08], [8.828, 3.955, 5.452], [6.67, 3.954, 8.802], [2.35, 8.626, 5.522], [1.227, 9.735, 5.857], [4.536, 4.217, 16.546], [2.256, 4.215, 13.376], [7.623, 1.512, 5.962], [1.515, 8.229, 9.374], [9.323, 7.994, 6.176], [3.249, 4.483, 8.992], [2.025, 3.406, 5.141], [4.542, 7.228, 8.687], [2.175, 1.933, 7.192], [0.194, 0.591, 14.223], [8.553, 1.107, 10.534], [0.75, 1.896, 9.305], [0.554, 3.27, 11.626], [5.944, 7.46, 7.868], [6.15, 8.318, 6.488], [4.251, 8.478, 9.711], [10.037, 7.041, 11.817], [10.393, 8.12, 9.188], [2.777, 0.14, 9.272], [8.635, 5.38, 7.604], [1.447, 2.0, 5.735], [9.502, 1.609, 14.967], [5.839, 1.834, 10.655], [2.737, 9.127, 9.881], [0.719, 4.337, 12.858], [0.461, 3.387, 10.015], [1.71, 0.561, 5.014], [4.191, 3.212, 9.299], [8.588, 7.047, 12.489], [3.375, 7.465, 5.972], [9.518, 6.581, 5.394], [8.618, 1.329, 12.157], [7.717, 8.217, 6.068], [4.161, 5.817, 9.391], [3.365, 7.484, 7.597], [2.111, 4.739, 6.117], [1.718, 9.018, 12.706], [8.258, 4.146, 8.579], [6.875, 0.624, 7.128], [3.033, 4.495, 7.413], [9.944, 7.774, 7.682], [10.055, 0.827, 12.707], [3.184, 6.229, 18.102], [5.924, 9.937, 6.58], [8.842, 2.826, 7.827], [9.759, 9.524, 9.657], [4.935, 7.755, 5.517], [0.576, 4.932, 6.616], [10.242, 9.147, 5.488], [9.869, 6.98, 10.195], [8.344, 10.286, 9.593], [5.706, 2.65, 9.263], [5.98, 1.523, 8.121], [7.048, 9.528, 10.225], [2.654, 7.643, 15.301], [9.474, 4.08, 9.74], [0.488, 5.835, 12.273], [1.67, 0.915, 8.344], [10.326, 1.927, 5.857], [8.086, 10.448, 7.974], [1.766, 4.347, 9.634], [2.758, 9.28, 11.48], [6.623, 5.89, 18.207], [1.337, 5.922, 20.092], [1.386, 4.328, 23.797], [3.307, 0.424, 14.808], [8.391, 5.773, 22.267], [8.241, 9.762, 16.222], [8.365, 6.029, 20.085], [10.108, 7.484, 19.636], [4.514, 0.133, 13.236], [1.434, 1.231, 20.036], [6.634, 1.937, 21.791], [10.059, 2.005, 19.655], [1.379, 1.884, 23.734], [3.916, 1.457, 17.735], [3.135, 3.18, 23.374], [10.036, 6.056, 18.109], [6.636, 3.187, 23.378], [1.339, 1.246, 15.381], [4.889, 9.579, 23.794], [3.29, 2.058, 19.654], [10.133, 7.18, 21.776], [2.99, 7.369, 19.77], [8.352, 8.574, 19.889], [6.509, 8.563, 14.092], [8.322, 10.001, 18.296], [9.981, 8.268, 16.079], [6.639, 9.907, 21.98], [8.392, 9.585, 23.792], [6.629, 2.107, 19.642], [3.139, 4.651, 21.982], [4.899, 6.042, 20.168], [6.653, 7.354, 19.641], [10.135, 9.906, 21.97], [7.445, 0.317, 12.839], [3.134, 1.93, 21.786], [8.887, 3.791, 16.467], [4.889, 0.522, 22.272], [10.139, 8.434, 23.36], [1.387, 0.518, 22.259], [10.128, 1.934, 21.78], [6.658, 8.695, 18.064], [8.349, 3.304, 19.645], [6.914, 2.07, 15.113], [8.387, 1.892, 23.743], [4.889, 5.77, 22.27], [0.182, 3.478, 18.444], [3.14, 8.432, 23.364], [6.649, 7.185, 21.785], [3.142, 7.178, 21.781], [3.141, 9.903, 21.973], [4.883, 4.331, 23.802], [6.993, 4.983, 14.234], [1.407, 8.47, 19.682], [1.388, 7.137, 23.729], [4.896, 0.729, 20.1], [1.422, 5.125, 18.114], [8.341, 4.76, 18.247], [8.398, 7.141, 23.742], [6.638, 4.658, 21.988], [3.544, 6.298, 15.233], [8.387, 0.526, 22.265], [1.388, 5.765, 22.263], [4.787, 4.76, 18.546], [4.882, 1.888, 23.747], [6.425, 3.365, 17.926], [4.894, 7.138, 23.74], [8.388, 4.335, 23.798], [10.138, 4.652, 21.978], [4.992, 3.295, 19.969], [6.644, 8.435, 23.37], [10.134, 3.181, 23.37], [1.39, 9.579, 23.784], [7.046, -0.079, 14.802], [3.866, 2.368, 14.972], [5.404, 2.356, 16.409], [9.935, 8.773, 17.983], [0.026, 2.52, 16.479], [9.774, 1.113, 17.862], [4.652, 8.491, 19.568], [8.312, 3.47, 14.429], [0.341, 8.439, 12.133], [2.835, 3.829, 18.881], [5.279, 0.257, 15.802], [5.539, 10.372, 11.482], [8.724, 6.888, 15.617], [1.505, 4.034, 16.338], [8.391, 0.758, 20.086], [6.666, 0.809, 18.066], [3.27, 9.077, 15.908], [2.388, 7.993, 13.725], [3.104, 4.332, 15.126], [1.269, 7.311, 16.096], [4.889, 9.896, 17.969], [10.347, 9.561, 14.677], [7.498, 6.86, 14.111], [8.196, 2.815, 12.549]]}, "run_times": ["melt and quench of 2 cells with the learned potential PET-MAD, 64 runs (168 atoms): 2,030 to 7,468 s each on 4 vCPUs (AMD EPYC, Intel Xeon).", "r²SCAN relaxation, 128 runs (168 atoms): 374 to 7,427 s each on 16 vCPUs (AMD EPYC, Intel Xeon).", "HSE06 single point, 3 runs (168 atoms): 549 to 1,929 s each on 16 vCPUs (AMD EPYC, Intel Xeon)."]}